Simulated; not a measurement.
{"material": "Pb(111) on AlF₃(01−12) (rhombohedral trifluoride structure)", "family": "metal films on oxides and halides", "design": {"metal": "Pb(111)", "substrate": "AlF3(01-12)"}, "interface": "Pb(111) on AlF₃(01−12) (rhombohedral trifluoride structure)", "metal_structure": "fcc", "model": "A clean film on a clean face, at 0 K. It is strained to a common cell with at least six of its atoms to a layer, and never to a smaller one or a multiple of that, even where the two lattices match, so it usually meets the face at many different sites. The work of adhesion is the work to part them, or twice the metal's surface energy if that is less. The contact angle follows from it by the Young–Dupré equation.", "method": "r²SCAN+rVV10 with PAW at 450 eV, in the DFT code. The learned potential PET-MAD searched for the face's reconstruction and the film's placing, and DFT relaxed the lowest that it found, with the ceramic's lower half held and the film's outer layers rigid. There is no dipole correction. Each material's crystal and surface energy, and an insulator's band edges, were calculated once beforehand, and aren't among this design's timed runs.", "check_against_measurements": {"summary": "The work of adhesion was compared with published wetting, mostly read at second hand (Harding 1970, Ogino 1973, Li 1992, Gladkikh 2015, and others). Nearly all is of liquid drops, whose works were divided by 0.78, the median ratio of the liquids' measured tensions to the calculated surface energies. On 46 pairs, changes were 0.73 J/m² off, against 0.84 for predicting none, but changes of substrate alone were no better than predicting none, and Fe, Co and Ni on silica came out about 1 J/m² too low. So the least change is supported only for a change of metal. A single contact angle, fitted to all pairs, does better, at 0.60. Pairs that reacted in the laboratory were left out, though some are allowed here, such as Ti on MgO. The angle was not scored, and the height and the barrier are unchecked. Three pairs that were found later, on Y₂O₃ and BaTiO₃, were missed by 0.4 to 0.6 J/m², and leave those figures nearly as they are. Only 16 of the listed crystals were compared, so the rest are unchecked, as are films of Sb, Bi and compounds.", "properties": {"work of adhesion": {"bar": "missed, with an error in a change of 0.73 J/m² where at most 0.45 was allowed, and 73% of signs right where 80% were needed", "least_change_taken_as_resolved": "0.8 J/m²"}}, "failed": {"a work of adhesion's change between two substrates": "an error in a change of 0.68 J/m², against a bar of 0.45 and 0.60 for predicting no change"}}, "warnings": ["This face is polar, so half of its outermost plane was moved to the slab's other side. A real one may be compensated otherwise."], "work_of_adhesion_J_per_m2": 0.23, "work_to_part_J_per_m2": 0.23, "work_to_part_before_sides_relax_J_per_m2": 0.24, "work_to_part_by_PET_MAD_J_per_m2": 0.29, "given_back_as_sides_relax_J_per_m2": {"film": 0.0, "ceramic": 0.0}, "contact_angle_degrees": 120, "metal_surface_energy_J_per_m2": 0.47, "ceramic_surface_energy_mean_of_both_faces_J_per_m2": 1.2, "first_layer_above_highest_ceramic_atom_angstrom": 2.82, "first_layer_to_nearest_ceramic_atom": {"Pb–F": {"least_angstrom": 3.02, "mean_angstrom": 3.52, "film_atoms": 9, "film_atoms_near_the_least": 4, "near_means_within_angstrom": 0.35}, "Pb–Al": {"least_angstrom": 4.51, "mean_angstrom": 4.75, "film_atoms": 9, "film_atoms_near_the_least": 6, "near_means_within_angstrom": 0.35}}, "in_the_top_angstrom_of_a_cell_of_the_bare_face": "1 F", "area_angstrom2": 96.1, "film_principal_strains": [0.0552, -0.048], "angle_as_laid_between_film_shortest_in_plane_bond_and_face_shortest_repeat_degrees": 27.5, "k_mesh": [3, 3, 1], "electron_barrier_with_HSE06_edges_eV": 1.42, "ceramic_HSE06_gap_on_its_mesh_eV": 10.71, "barrier_range_over_the_middle_atoms_eV": 1.2, "barrier_definition": "The bulk's HSE06 conduction edge, lined up on the electrostatic potential at the slab's middle atoms, less the slab's r²SCAN+rVV10 Fermi level. The range is the span of those atoms' line-ups. That span is between single sites of a thin, relaxed slab, and isn't the mean's error. In 173 test designs the innermost atoms alone moved the mean by at most about 0.25 eV.", "bulk_HSE06_and_r2SCAN_edges_seconds_on_16_CPUs": 45, "crystals": ["AlF₃ is indexed in R-3c, with a = 4.802 Å, c = 12.491 Å, as DFT relaxed it. It started from the Crystallography Open Database's entry 1000467, which PET-MAD relaxed first."], "structure_relaxed_by_PET_MAD": {"cell_angstrom": [[0.0, 10.004, 0.0], [-9.603, -5.002, 0.0], [0.0, 0.0, 32.944]], "elements": ["F", "F", "F", "F", "F", "F", "F", "F", "F", "F", "F", "F", "Al", "Al", "Al", "Al", "Al", "Al", "Al", "Al", "F", "F", "F", "F", "F", "F", "F", "F", "F", "F", "F", "F", "F", "F", "F", "F", "F", "F", "F", "F", "F", "F", "F", "F", "Al", "Al", "Al", "Al", "Al", "Al", "Al", "Al", "F", "F", "F", "F", "F", "F", "F", "F", "F", "F", "F", "F", "F", "F", "F", "F", "F", "F", "F", "F", "F", "F", "F", "F", "Al", "Al", "Al", "Al", "Al", "Al", "Al", "Al", "F", "F", "F", "F", "F", "F", "F", "F", "F", "F", "F", "F", "Pb", "Pb", "Pb", "Pb", "Pb", "Pb", "Pb", "Pb", "Pb", "Pb", "Pb", "Pb", "Pb", "Pb", "Pb", "Pb", "Pb", "Pb", "Pb", "Pb", "Pb", "Pb", "Pb", "Pb", "Pb", "Pb", "Pb", "Pb", "Pb", "Pb", "Pb", "Pb", "Pb", "Pb", "Pb", "Pb"], "positions_angstrom": [[-1.917, 2.199, 5.5], [-1.917, 7.201, 5.5], [-6.719, -2.803, 5.5], [-6.719, 2.199, 5.5], [-3.512, 0.629, 6.813], [-3.512, 5.631, 6.813], [-8.314, 5.631, 6.813], [-8.314, 0.629, 6.813], [-3.908, 3.173, 6.856], [-3.908, -1.829, 6.856], [-8.71, -1.829, 6.856], [-8.71, 3.173, 6.856], [-4.8, 4.584, 7.382], [-4.8, -0.418, 7.382], [-9.601, -0.418, 7.382], [-9.601, 4.584, 7.382], [-2.433, 2.1, 7.082], [-2.433, 7.102, 7.082], [-7.235, -2.903, 7.082], [-7.235, 2.1, 7.082], [-1.445, 3.596, 7.564], [-1.445, 8.598, 7.564], [-6.246, -1.407, 7.564], [-6.246, 3.596, 7.564], [-1.032, 0.99, 7.54], [-1.032, 5.992, 7.54], [-5.834, 5.992, 7.54], [-5.834, 0.99, 7.54], [-2.861, 2.004, 8.924], [-2.861, 7.006, 8.924], [-7.662, -2.998, 8.924], [-7.662, 2.004, 8.924], [-4.255, 4.514, 9.027], [-4.255, -0.488, 9.027], [-9.056, -0.488, 9.027], [-9.056, 4.514, 9.027], [-0.957, 2.928, 10.357], [-0.957, 7.931, 10.357], [-5.759, -2.074, 10.357], [-5.759, 2.928, 10.357], [-1.443, 0.427, 10.357], [-1.443, 5.43, 10.357], [-6.245, 5.43, 10.357], [-6.245, 0.427, 10.357], [-2.401, 1.911, 10.707], [-2.401, 6.913, 10.707], [-7.202, -3.091, 10.707], [-7.202, 1.911, 10.707], [-4.802, 4.412, 10.707], [-4.802, -0.59, 10.707], [0.0, 4.412, 10.707], [0.0, 9.414, 10.707], [-3.364, 3.376, 11.12], [-3.363, -1.626, 11.119], [-8.165, -1.626, 11.121], [-8.165, 3.376, 11.121], [-3.829, 0.886, 11.121], [-3.829, 5.888, 11.121], [-8.63, -4.116, 11.123], [-8.631, 0.886, 11.122], [-0.479, 4.313, 12.532], [-0.481, 9.313, 12.529], [-5.274, -0.689, 12.535], [-5.275, 4.315, 12.536], [-1.821, 1.806, 12.409], [-1.824, 6.807, 12.412], [-6.616, -3.197, 12.407], [-6.618, 1.805, 12.408], [-3.423, 0.308, 13.945], [-3.426, 5.311, 13.95], [-8.224, 5.304, 13.921], [-8.224, 0.303, 13.928], [-3.851, 2.706, 13.913], [-3.85, 7.711, 13.917], [-8.657, -2.302, 13.9], [-8.657, 2.7, 13.895], [-4.85, 4.209, 14.328], [-4.849, -0.789, 14.33], [-0.044, 4.21, 14.319], [-0.043, 9.211, 14.315], [-2.39, 1.725, 14.028], [-2.391, 6.728, 14.032], [-7.195, -3.279, 14.022], [-7.195, 1.724, 14.025], [-1.516, 3.135, 14.615], [-1.514, 8.137, 14.619], [-6.324, -1.865, 14.608], [-6.327, 3.138, 14.611], [-1.103, 0.689, 14.651], [-1.108, 5.689, 14.661], [-5.917, 5.69, 14.66], [-5.914, 0.69, 14.659], [-4.37, 4.107, 15.959], [-4.375, -0.884, 15.963], [-9.156, -0.89, 15.947], [-9.152, 4.11, 15.942], [-9.851, 3.352, 18.691], [-3.414, 6.678, 18.786], [-9.861, 10.005, 18.693], [-6.667, 5.013, 18.774], [-3.517, 13.349, 18.706], [-9.915, 6.676, 18.791], [-6.679, 11.679, 18.756], [-3.508, 10.009, 18.73], [-6.669, 8.342, 18.768], [-11.083, 5.007, 21.502], [-4.663, 8.348, 21.496], [-11.051, 1.675, 21.483], [-7.888, 6.677, 21.493], [-4.658, 5.009, 21.494], [-11.088, 8.348, 21.497], [-7.879, 3.34, 21.484], [-4.678, 11.682, 21.498], [-7.882, 10.012, 21.479], [-2.938, 11.686, 24.584], [-6.138, 10.019, 24.584], [-2.938, 8.352, 24.584], [-9.34, 8.352, 24.584], [-6.138, 6.684, 24.584], [-2.938, 5.017, 24.584], [-9.34, 5.017, 24.584], [-6.138, 3.349, 24.584], [-9.34, 1.682, 24.584], [-10.407, 3.349, 27.444], [-4.005, 6.684, 27.444], [-10.407, 10.019, 27.444], [-7.206, 5.017, 27.444], [-4.005, 13.354, 27.444], [-10.407, 6.684, 27.444], [-7.206, 11.686, 27.444], [-4.005, 10.019, 27.444], [-7.206, 8.352, 27.444]]}, "structure_relaxed_by_DFT": {"cell_angstrom": [[0.0, 10.004, 0.0], [-9.603, -5.002, 0.0], [0.0, 0.0, 32.944]], "elements": ["F", "F", "F", "F", "F", "F", "F", "F", "F", "F", "F", "F", "Al", "Al", "Al", "Al", "Al", "Al", "Al", "Al", "F", "F", "F", "F", "F", "F", "F", "F", "F", "F", "F", "F", "F", "F", "F", "F", "F", "F", "F", "F", "F", "F", "F", "F", "Al", "Al", "Al", "Al", "Al", "Al", "Al", "Al", "F", "F", "F", "F", "F", "F", "F", "F", "F", "F", "F", "F", "F", "F", "F", "F", "F", "F", "F", "F", "F", "F", "F", "F", "Al", "Al", "Al", "Al", "Al", "Al", "Al", "Al", "F", "F", "F", "F", "F", "F", "F", "F", "F", "F", "F", "F", "Pb", "Pb", "Pb", "Pb", "Pb", "Pb", "Pb", "Pb", "Pb", "Pb", "Pb", "Pb", "Pb", "Pb", "Pb", "Pb", "Pb", "Pb", "Pb", "Pb", "Pb", "Pb", "Pb", "Pb", "Pb", "Pb", "Pb", "Pb", "Pb", "Pb", "Pb", "Pb", "Pb", "Pb", "Pb", "Pb"], "positions_angstrom": [[-1.917, 2.199, 5.5], [-1.917, 7.201, 5.5], [-6.719, -2.803, 5.5], [-6.719, 2.199, 5.5], [-3.512, 0.629, 6.813], [-3.512, 5.631, 6.813], [-8.314, 5.631, 6.813], [-8.314, 0.629, 6.813], [-3.908, 3.173, 6.856], [-3.908, -1.829, 6.856], [-8.71, -1.829, 6.856], [-8.71, 3.173, 6.856], [-4.8, 4.584, 7.382], [-4.8, -0.418, 7.382], [-9.601, -0.418, 7.382], [-9.601, 4.584, 7.382], [-2.433, 2.1, 7.082], [-2.433, 7.102, 7.082], [-7.235, -2.903, 7.082], [-7.235, 2.1, 7.082], [-1.445, 3.596, 7.564], [-1.445, 8.598, 7.564], [-6.246, -1.407, 7.564], [-6.246, 3.596, 7.564], [-1.032, 0.99, 7.54], [-1.032, 5.992, 7.54], [-5.834, 5.992, 7.54], [-5.834, 0.99, 7.54], [-2.861, 2.004, 8.924], [-2.861, 7.006, 8.924], [-7.662, -2.998, 8.924], [-7.662, 2.004, 8.924], [-4.255, 4.514, 9.027], [-4.255, -0.488, 9.027], [-9.056, -0.488, 9.027], [-9.056, 4.514, 9.027], [-0.957, 2.928, 10.357], [-0.957, 7.931, 10.357], [-5.759, -2.074, 10.357], [-5.759, 2.928, 10.357], [-1.443, 0.427, 10.357], [-1.443, 5.43, 10.357], [-6.245, 5.43, 10.357], [-6.245, 0.427, 10.357], [-2.401, 1.911, 10.707], [-2.401, 6.913, 10.707], [-7.202, -3.091, 10.707], [-7.202, 1.911, 10.707], [-4.802, 4.412, 10.707], [-4.802, -0.59, 10.707], [0.0, 4.412, 10.707], [0.0, 9.414, 10.707], [-3.356, 3.385, 11.062], [-3.356, -1.617, 11.061], [-8.158, -1.617, 11.062], [-8.158, 3.386, 11.062], [-3.837, 0.897, 11.061], [-3.837, 5.899, 11.061], [-8.639, -4.105, 11.06], [-8.64, 0.897, 11.06], [-0.455, 4.319, 12.484], [-0.454, 9.321, 12.483], [-5.252, -0.68, 12.484], [-5.255, 4.32, 12.48], [-1.86, 1.81, 12.395], [-1.859, 6.814, 12.395], [-6.66, -3.192, 12.392], [-6.66, 1.809, 12.392], [-3.42, 0.327, 13.889], [-3.419, 5.328, 13.87], [-8.22, 5.325, 13.866], [-8.22, 0.323, 13.865], [-3.838, 2.729, 13.853], [-3.84, 7.731, 13.851], [-8.647, -2.279, 13.85], [-8.644, 2.724, 13.85], [-4.827, 4.227, 14.316], [-4.828, -0.778, 14.324], [-0.021, 4.225, 14.322], [-0.021, 9.227, 14.322], [-2.39, 1.741, 14.053], [-2.392, 6.743, 14.053], [-7.196, -3.263, 14.048], [-7.194, 1.739, 14.05], [-1.496, 3.16, 14.562], [-1.496, 8.161, 14.561], [-6.305, -1.842, 14.55], [-6.301, 3.162, 14.546], [-1.088, 0.695, 14.596], [-1.09, 5.697, 14.598], [-5.893, 5.698, 14.589], [-5.892, 0.696, 14.595], [-4.317, 4.13, 15.905], [-4.324, -0.893, 15.913], [-9.099, -0.875, 15.907], [-9.1, 4.128, 15.907], [-10.091, 3.338, 18.734], [-3.648, 6.686, 18.709], [-10.089, 10.012, 18.735], [-6.874, 5.013, 18.739], [-3.644, 13.351, 18.738], [-10.073, 6.674, 18.738], [-6.884, 11.682, 18.733], [-3.642, 10.031, 18.752], [-6.846, 8.346, 18.73], [-11.203, 5.01, 21.478], [-4.795, 8.35, 21.457], [-11.248, 1.674, 21.443], [-8.005, 6.679, 21.429], [-4.797, 5.01, 21.455], [-11.197, 8.343, 21.476], [-8.018, 3.341, 21.445], [-4.806, 11.685, 21.47], [-8.013, 10.014, 21.437], [-2.768, 11.682, 24.373], [-5.969, 10.015, 24.373], [-2.768, 8.347, 24.373], [-9.17, 8.347, 24.373], [-5.969, 6.68, 24.373], [-2.768, 5.013, 24.373], [-9.17, 5.013, 24.373], [-5.969, 3.345, 24.373], [-9.17, 1.678, 24.373], [-10.237, 3.345, 27.233], [-3.835, 6.68, 27.233], [-10.237, 10.015, 27.233], [-7.036, 5.013, 27.233], [-3.835, 13.35, 27.233], [-10.237, 6.68, 27.233], [-7.036, 11.682, 27.233], [-3.835, 10.015, 27.233], [-7.036, 8.347, 27.233]]}, "run_times": ["search of a film's placings with PET-MAD (132 atoms): 55 s on 16 vCPUs (Intel Xeon).", "r²SCAN+rVV10 relaxation of a slab, 5 runs (36 to 132 atoms): 37 to 236 s each on 16 vCPUs (AMD EPYC).", "r²SCAN+rVV10 levels of a slab (132 atoms): 79 s on 16 vCPUs (AMD EPYC)."]}